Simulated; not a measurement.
{"material": "amorphous Si₇₅Ca₂₅ oxide", "nominal_atomic_percent": {"Ca": 9.09, "O": 63.64, "Si": 27.27}, "how_its_cells_were_made": "The learned potential PET-MAD-S 1.6 cooled 6 melts of about 99 atoms (starting temperature 4000 to 4400 K) at 88 to 98 K/ps, with its pressure corrected to DFT's, to 45% of their starting temperature, and then to 300 K in a few ps. VASP, in r²SCAN+rVV10 without spin, then relaxed each glass's atoms and volume at 0 K. Springs kept the hot anions from pairing. So fast a quench leaves more disorder than a real glass has, and the composition may really crystallise or unmix.", "cell": "Number 6 of 6. One cell's values scatter about the glass's.", "atoms_in_the_cell": {"Ca": 9, "O": 63, "Si": 27}, "structure": {"method": "A learned potential's quench, last relaxed in r²SCAN+rVV10 by our DFT code.", "cubic_cell_side_angstrom": 11.148, "positions_angstrom": {"Ca": [[8.43, 10.5, 4.79], [1.29, 6.31, 0.57], [0.04, 2.44, 10.74], [11.09, 3.55, 6.0], [9.93, 4.93, 8.74], [2.47, 1.68, 4.77], [10.59, 11.14, 2.15], [6.43, 1.69, 3.91], [6.01, 0.14, 0.52]], "O": [[4.08, 9.08, 8.96], [9.27, 9.38, 2.94], [1.48, 8.72, 4.66], [5.57, 0.05, 9.28], [2.71, 9.18, 2.53], [0.22, 0.52, 8.68], [4.85, 1.18, 2.21], [3.42, 10.64, 4.7], [7.68, 1.57, 5.7], [7.8, 1.04, 8.28], [4.05, 2.84, 0.34], [1.0, 4.37, 7.81], [10.96, 6.64, 10.07], [5.73, 6.74, 6.53], [6.64, 8.87, 8.53], [5.39, 2.22, 7.94], [2.51, 2.7, 2.41], [0.82, 1.46, 6.24], [3.9, 10.22, 0.27], [7.17, 9.6, 11.0], [1.54, 3.78, 4.45], [1.74, 9.81, 9.78], [1.73, 4.21, 0.04], [9.73, 6.64, 2.65], [10.51, 2.29, 1.65], [0.68, 9.98, 6.79], [7.81, 2.81, 1.43], [9.29, 3.96, 3.31], [6.18, 10.52, 4.41], [9.46, 2.9, 7.36], [5.52, 4.17, 6.35], [4.74, 1.81, 5.28], [6.7, 2.12, 10.35], [10.12, 8.3, 0.74], [0.08, 0.16, 0.04], [5.95, 5.31, 8.71], [5.24, 8.7, 1.97], [5.42, 6.15, 1.98], [6.57, 7.4, 3.98], [8.74, 1.21, 3.21], [4.9, 3.7, 2.8], [4.5, 8.48, 5.06], [4.48, 5.9, 4.39], [9.26, 6.09, 7.06], [3.14, 3.07, 6.71], [7.66, 7.63, 1.64], [6.78, 4.68, 11.04], [9.65, 0.28, 6.66], [5.09, 10.31, 6.84], [0.62, 7.19, 6.65], [8.5, 7.52, 9.86], [10.05, 8.33, 5.49], [9.11, 3.49, 10.36], [2.88, 5.29, 2.46], [0.43, 4.91, 2.39], [1.2, 11.14, 3.54], [6.0, 7.22, 10.52], [3.55, 5.48, 7.58], [4.17, 5.31, 10.69], [10.4, 9.29, 9.51], [3.09, 3.41, 9.16], [10.56, 5.65, 4.84], [3.05, 8.03, 0.2]], "Si": [[6.27, 7.49, 2.37], [7.67, 3.32, 11.02], [9.18, 8.06, 2.06], [2.57, 4.16, 7.8], [4.76, 2.75, 6.54], [4.45, 5.26, 2.92], [1.79, 4.12, 2.94], [2.18, 9.95, 3.87], [10.24, 5.28, 3.3], [5.72, 5.64, 10.28], [7.1, 8.36, 10.04], [10.26, 6.75, 6.07], [5.38, 9.85, 8.34], [9.14, 2.56, 2.4], [0.09, 0.33, 7.05], [6.39, 1.43, 8.89], [10.01, 7.91, 10.28], [0.49, 8.65, 5.93], [8.62, 1.6, 6.97], [5.17, 5.44, 7.31], [5.34, 7.13, 5.02], [4.89, 10.07, 5.22], [0.27, 10.51, 9.83], [3.22, 3.97, 10.65], [4.08, 2.52, 1.92], [3.78, 8.99, 1.38], [3.16, 9.29, 10.23]]}}, "density": {"method": "The volume that VASP's r²SCAN+rVV10 gave after the learned potential's quench.", "known_error": "It was 4% from the measured density (root mean square) in 45 oxide glasses and dense films.", "g_per_cm3": 2.55}, "thermal_conductivity": {"method": "Calculated by the harmonic theory of Allen and Feldman, in r²SCAN+rVV10 without spin, by our plane-wave PAW DFT code. That relaxed the cell's atoms again at its volume, to 0.003 eV/Å, and found its force constants by perturbation theory, at 500 eV and Γ. They were interpolated to 4×4×4 wavevectors, with the long-ranged forces of the Born charges. A mode's diffusivity sums its couplings to the others by the heat flux, and we gave that sum's delta function a Gaussian's standard deviation of 1.4 meV, which is four spacings of the lower half of the modes. The modes have Bose–Einstein statistics, and the structure is frozen at every temperature. Anharmonicity, the long free paths of sound waves, any electrons' heat and a film's interfaces are left out.", "known_error": "It usually reads low, and it failed its check on films. For about 55 bulk oxide glasses at room temperature, it gave a median 0.8 of the measured value, and 0.65 to 1.1 for eight in ten. About a quarter of those were measured as diffusivities, which we multiplied by our own heat capacities. For 19 oxide and nitride films the median was 0.8 too, but that range was 0.5 to 1.6, and it predicted the changes between one laboratory's films no better than assuming none. In–Zn and In–Ga–Zn oxides read 0.45 to 0.75, and no oxide of Hf or Zr could be checked. Other temperatures are nearly unchecked, and the cold values can be much lower still, as Si₃N₄'s was at 100 K.", "at_300_k_w_per_m_k": 0.867, "along_x_y_and_z_at_300_k_w_per_m_k": [0.809, 0.859, 0.934], "by_temperature_w_per_m_k": {"100 K": 0.457, "150 K": 0.62, "200 K": 0.73, "250 K": 0.809, "300 K": 0.867, "400 K": 0.948, "500 K": 0.998, "600 K": 1.03}}, "dielectric_response": {"method": "Perturbation theory in r²SCAN+rVV10 by our DFT code, on a shifted 2×2×2 mesh, with the ions' part from the harmonic modes at Γ. One soft mode can dominate that part in a cell.", "known_error": "These weren't themselves checked against measurements. In 356 oxide cells both constants were a median 2% above those of a method in VASP, whose static constant erred by about 25% against measured oxides. That one was 1.6 to 1.8 times too high for five of nine films with much La or Zr, and only 0.4 to 0.6 of the four highest measured constants, those of Nb₂O₅, SrTa₂O₆, LaLuO₃ and a bismuth borate.", "electronic_dielectric_constant": 2.43, "static_dielectric_constant": 5.6, "mean_born_charges_e": {"Ca": 2.35, "O": -1.68, "Si": 3.14}}, "run_times": ["r²SCAN+rVV10 relaxation, perturbation theory with a field and Allen–Feldman sums in our DFT code (99 atoms): 474 s on 16 vCPUs (AMD EPYC)."]}